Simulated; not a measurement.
{"formula": "Tl6Se2S", "space_group": "C2/m", "property": "orbital make-up of the electronic states", "method": {"name": "r²SCAN+rVV10, with Löwdin's projections of the states", "program": "our DFT code", "known_error": "In our tests on 61 crystals, our DFT code and VASP agreed within 0.05 eV on a centre and 1 point on a share nine times in ten, but another choice of orbitals often changes a share by 10 to 60% of itself, and typically moves a centre by 0.1 eV, or by 0.3 for an early metal's d and 0.7 for a metal's p."}, "notes": ["Our DFT code projects the states on free atoms' orbitals, made orthogonal by Löwdin's method, and our own script averages over energy, so counts and shares are approximate.", "A shell's centre is the mean energy of the middle 80% of its filled states, over all its element's atoms, and its marks are the means around their 10% and 90% points. Its count includes its share of the bonds, so a formally empty shell has one too.", "Energies are from the valence-band top, and states are counted down to −17 eV. A shell may have gaps between its marks, so its centre is a mean and needn't be a level. Weight in a distant band can pull a mark far out, and the centre too.", "The shares of the highest filled and the lowest empty state are means over any states that are degenerate with them. Those within 0.3 eV can differ, since a flatter band nearby can outweigh that state.", "The rest of the states lies in shells that aren't named, such as most elements' outer s, or in no orbital, as between the atoms.", "These states are calculated without spin–orbit coupling, which would split Se 4p and Tl 6p.", "The remaining notes are on the crystal's structure and ground state.", "Without spin–orbit coupling, a narrow gap in r²SCAN+rVV10 of a compound of Sb, Te, Hg or Tl can be too wide as well as too narrow.", "With spin–orbit coupling a gap in r²SCAN+rVV10 is usually too narrow, so it needn't be nearer the real one than the gap without."], "values": {"filled_shells": {"Tl 6s": {"electrons_per_atom": 1.7, "centre_eV": -5.18, "lower_mark_eV": -7.2, "upper_mark_eV": -1.3}, "Tl 6p": {"electrons_per_atom": 1.2, "centre_eV": null, "lower_mark_eV": null, "upper_mark_eV": -1.3}, "Se 4p": {"electrons_per_atom": 4.5, "centre_eV": -2.34, "lower_mark_eV": -5.9, "upper_mark_eV": -0.9}, "S 3p": {"electrons_per_atom": 4.6, "centre_eV": -2.66, "lower_mark_eV": -6.1, "upper_mark_eV": -1.1}}, "shares_within_0.3_eV_of_the_valence_band_top_percent": {"Se 4p": 50, "Tl 6s": 27, "Tl 6p": 11, "S 3p": 10, "the rest": 2}, "shares_within_0.3_eV_of_the_conduction_band_bottom_percent": {"Tl 6p": 73, "Tl 6s": 7, "Se 4p": 5, "S 3p": 2, "the rest": 13}, "shares_of_the_highest_filled_state_percent": {"Se 4p": 50, "Tl 6s": 28, "Tl 6p": 10, "S 3p": 10, "the rest": 2}, "shares_of_the_lowest_empty_state_percent": {"Tl 6p": 77, "Tl 6s": 7, "Se 4p": 3, "the rest": 13}}, "structure": {"cell": {"a": 13.299, "b": 4.384, "c": 9.448, "beta": 99.51}, "sites": [["Tl", "4i", 0.0498, 0, 0.3056], ["Tl", "4i", 0.3569, 0, 0.3978], ["Tl", "4i", 0.3534, 0, 0.0214], ["Se", "4i", 0.2909, 0, 0.6996], ["S", "2a", 0, 0, 0]], "relaxed_in": "r²SCAN+rVV10", "starting_structure": "a calculated one from the Alexandria database"}, "ground_state": {"method": "r²SCAN+rVV10", "program": "our DFT code", "energy_above_hull_meV_per_atom": 3, "magnetic_order": "none"}, "notes_on_the_results": {"notes": ["Part of Tl 6p lies far down, among the s bands, which pull its lower mark down to −12.1 eV, and can pull its centre too, which comes out at −4.14 eV, so neither is given as a value."]}, "run_times": {"this_property": ["Our DFT code, r²SCAN+rVV10 single point with density of states (9 atoms, 196 k-points, 1,014-point k-mesh for the density of states): 50 s on 16 vCPUs (Intel Xeon)."]}}